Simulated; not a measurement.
{"formula": "NaTl2In3Br6", "space_group": "C2/m", "property": "relaxed structure and formation energy", "method": {"name": "r²SCAN+rVV10", "program": "our DFT code"}, "notes": ["A learned potential took the relaxation's first steps, and DFT finished it. No distortion of lower symmetry was looked for, except any that an order of spins or orbitals brings, so the crystal may be unstable against one.", "The values with spin–orbit coupling rest on a further run, with no atom moved. All the others leave it out. In our tests on six compounds, our DFT code and VASP differed by 0.01 eV per atom on average in the coupling's effect on the formation energy.", "The hull is built from a list of measured and predicted phases of these elements, in the same method. Most of those were relaxed by a learned potential and then loosely by DFT, which in a few left the potential's cell as it was.", "Without spin–orbit coupling, which lowers free atoms of Tl, Pb, Bi and Po, the cohesive energy is too high.", "A label such as In1 counts that element's sites, in the structure's order.", "The formation energy is relative to bcc Na, hcp Tl, fcc In and solid Br₂.", "Our list of phases has no other structure of this formula, so none was compared.", "Without spin–orbit coupling, the gap in r²SCAN+rVV10 of a halide of Tl or Pb is typically about 10% too narrow.", "With spin–orbit coupling a gap in r²SCAN+rVV10 is usually too narrow, so it needn't be nearer the real one than the gap without."], "values": {"formation_energy_eV_per_atom": -0.936, "energy_above_hull_meV_per_atom": 53, "cohesive_energy_eV_per_atom": 2.83, "band_gap_eV": 2.03, "gap_is_direct": true, "least_direct_gap_eV": 2.03, "density_g_per_cm3": 5.2, "volume_Å3_per_atom": 33.38, "magnetic_order": "none", "formation_energy_with_spin_orbit_eV_per_atom": -0.903, "band_gap_with_spin_orbit_eV": 1.92, "least_direct_gap_with_spin_orbit_eV": 1.92, "dimensions_of_bonding": 3, "is_polar": false, "nearest_neighbours_Å": {"Na–Br": 2.91, "In–Br": 3.13, "Tl–Br": 3.23}, "neighbours": {"Na": "6 Br (4 at 2.91 and 2 at 3.13 Å) [NaBr₆ octahedron]", "Tl": "6 Br (2 at 3.23, 2 at 3.26 and 2 at 3.38 Å) [TlBr₆ octahedron, angles 82 to 104°]", "In1": "6 Br (4 at 3.32 and 2 at 3.34 Å) [InBr₆ octahedron, angles 74 to 106°]", "In2": "6 Br (2 at 3.13, 2 at 3.23 and 2 at 3.45 Å) [InBr₆ octahedron, uneven bonds, angles 82 to 100°]", "Br1": "3 In (2 at 3.13 and 1 at 3.34 Å), 1 Na at 3.13 Å and 2 Tl at 3.38 Å", "Br2": "1 Na at 2.91 Å, 3 In (1 at 3.23, 1 at 3.32 and 1 at 3.45 Å) and 2 Tl at 3.23 and 3.26 Å"}, "lowest_mixture_of_other_formulas": [{"formula": "InBr", "space_group": "Cmcm", "share_of_atoms": 0.5, "formation_energy_eV_per_atom": -0.741, "structure_is_from": "the Materials Project"}, {"formula": "TlBr", "space_group": "Pm-3m", "share_of_atoms": 0.333, "formation_energy_eV_per_atom": -0.954, "structure_is_from": "the Materials Project"}, {"formula": "NaBr", "space_group": "Fm-3m", "share_of_atoms": 0.167, "formation_energy_eV_per_atom": -1.8, "structure_is_from": "the Materials Project"}], "energy_above_that_mixture_meV_per_atom": 53}, "structure": {"cell": {"a": 8.127, "b": 13.07, "c": 7.894, "beta": 107.17}, "sites": [["Na", "2a", 0, 0, 0], ["Tl", "4g", 0, 0.3406, 0], ["In", "2d", 0, 0.5, 0.5], ["In", "4h", 0, 0.1777, 0.5], ["Br", "4i", 0.2132, 0, 0.7282], ["Br", "8j", 0.2207, 0.1533, 0.2231]], "relaxed_in": "r²SCAN+rVV10", "before_relaxation": {"source": "a calculated one from the Alexandria database", "space_group": "C2/m", "cell": {"a": 8.125, "b": 13.979, "c": 8.059, "beta": 109.39}, "sites": [["Na", "2a", 0, 0, 0], ["Tl", "4g", 0, 0.3326, 0], ["In", "2d", 0, 0.5, 0.5], ["In", "4h", 0, 0.1663, 0.5], ["Br", "4i", 0.2267, 0, 0.7483], ["Br", "8j", 0.2309, 0.1536, 0.2342]]}}, "notes_on_the_results": {"notes": ["Through its 6 Br, Na shares edges with 6 Tl and 6 In, and corners with 6 In. Through its 6 Br, Tl shares edges with 3 Na, 3 Tl and 6 In, and corners with 6 In. Through its 6 Br, each In shares edges with 2 Na, 4 Tl and 6 In, and corners with 2 Na and 4 Tl.", "No moments survive from a start with parallel spins.", "The band gap is direct, at the zone-boundary point k = (0.5, 0.5, −0.5). Here k is in the reciprocal axes of the conventional cell."], "on_the_method": {"known_error": "On compounds with a large volume per atom in our tests, it missed measured formation enthalpies by 0.06 eV per atom and volumes by 1.7% on average. Its competing phases and elements may have used any of our builds. Put on one zero, their energies agreed within 0.13 meV per atom in nine of ten, but about one magnetic run in fifty ended in another state."}}, "run_times": {"relaxation_and_ground_state": ["The learned potential PET-MAD, first guess at the structure, which DFT may not use (12 atoms): 9 s on 4 vCPUs (AMD EPYC).", "Our DFT code, r²SCAN+rVV10 single point, 2 runs (12 atoms): 11 s (18 k-points) and 17 s (3×3×3 k-mesh, spin-polarised) on 4 vCPUs (Intel Xeon).", "Our DFT code, r²SCAN+rVV10 relaxation, 2 runs (12 atoms): 9 s (96 k-points, 2 steps) and 10 s (3×3×3 k-mesh, 10 steps) on 16 vCPUs.", "Our DFT code, r²SCAN+rVV10 single point with band energies, 2 runs (12 atoms, 3×3×3 k-mesh): 13 s (bands at 43 k-points) and 16 s (bands at 76 k-points) on 16 vCPUs (Intel Xeon).", "Our DFT code, r²SCAN+rVV10+SOC single point with band energies, 2 runs (12 atoms, 18 k-points): 15 s (bands at 11 k-points) and 24 s (with a search for the band edges over many further k-points) on 16 vCPUs (Intel Xeon).", "Together these used 26 vCPU-minutes."]}}